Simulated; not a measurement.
{"formula": "CsSb(AsO4)2", "space_group": "P-3", "property": "Bader charges", "method": {"name": "r²SCAN, with Bader's analysis of the density", "program": "our DFT code", "known_error": "In our tests on over 100 crystals, our DFT code's and VASP's mean charges of an element differed by 0.01 e in the median, and by about 0.3 e at most, in perchlorates, where our DFT code's match a calculation with all the electrons."}, "notes": ["A Bader charge is not an oxidation state: in a salt it's usually smaller, and in an alloy it also counts how the atoms share the space.", "Our own script averages the atoms' charges, and gives any maximum of the density on a bond between two like atoms of a non-metal or metalloid to those atoms.", "The values leave out spin–orbit coupling.", "The remaining notes are on the crystal's structure and ground state.", "The gap in r²SCAN is typically 20 to 30% too narrow, by our tests."], "values": {"mean_charges_e": {"Cs": 0.92, "Sb": 3.2, "As": 2.85, "O": -1.23}, "mean_basin_volumes_Å3": {"Cs": 38.1, "Sb": 8.6, "As": 8.0, "O": 16.5}}, "structure": {"cell": {"a": 4.992, "c": 9.472}, "sites": [["Cs", "1a", 0, 0, 0], ["Sb", "1b", 0, 0, 0.5], ["As", "2d", "1/3", "2/3", 0.3108], ["O", "2d", "1/3", "2/3", 0.139], ["O", "6g", 0.0304, 0.3322, 0.3766]], "relaxed_in": "r²SCAN", "starting_structure": "a calculated one, made by putting other elements into a structure from the Materials Project or the Crystallography Open Database and relaxing it with the learned potential PET-OMat"}, "ground_state": {"method": "r²SCAN", "program": "our DFT code", "energy_above_hull_meV_per_atom": 0, "magnetic_order": "none"}, "notes_on_the_results": {"notes": ["The basins leave out 5% of the cell, where the density is under 0.001 electrons per bohr³."]}, "run_times": {"this_property": ["Our DFT code, r²SCAN single point with Bader charges (12 atoms, 243 k-points): 32 s on 4 vCPUs (Intel Xeon)."]}}